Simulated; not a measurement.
{"formula": "LiNb3O8", "space_group": "Cmcm", "property": "point defect", "of": {"defect": "W on Nb's site", "site": ["Nb", "8f", 0, 0.1274, 0.5562]}, "method": {"name": "DD-RSH-CAM supercell at one k-point, with the atoms held where r²SCAN left them after a search in PBEsol, and corrected for its size", "program": "VASP 6.6.1, with our DFT code for the band gap and the permittivities, and pydefect 0.10.1 for the correction", "known_error": "Seventeen donors' levels were 0.19 eV from measured ones on average, but the six deeper than 0.1 eV were 0.4 off and the worst 1.7."}, "notes": ["Charges from +1 to −1 were calculated, in a supercell of 72 atoms whose images lie 9.6 Å apart. There, at one mean-value k-point, away from Γ, VASP relaxed eleven defect structures with PBEsol, and then, with r²SCAN, the best at each charge that the defect held. A relaxation stops, often at its first step in the second functional, once it is predicted to gain under 4 meV more in the first or 8 meV in the second, and that gain is counted. One that runs out of steps may have up to 50 meV left. The size correction (after Kumagai and Oba) uses a static permittivity of 7 to 22 by axis. Of two sites it is on the one that is lowest at a charge of +1, by 0.20 eV in PBEsol. Its other charges were started only there, and on another site its levels may differ.", "VASP then ran DD-RSH-CAM on four of the defect's structures and on the perfect cell, with the atoms held. Those are the states that were stable in r²SCAN or might become so, with any other spin that lay lowest in PBEsol but that neither of the two could hold, and the hybrid hasn't tested any other charge. The valence-band top is the perfect cell's highest level, moved by r²SCAN's step from its k-point to the true top, and the gap of 5.8 eV is DD-RSH-CAM's by our DFT code. DD-RSH-CAM's share of exact exchange falls from 100% at short range to 26% at long range, which is the inverse of the crystal's electronic permittivity, and is half way between at 0.4 Å. Where a band edge is made of d levels whose shell isn't full, DD-RSH-CAM's gap can be far too wide: by 1 to 3 eV in the monoxides from MnO to NiO (Liu et al., 2020, J. Phys.: Condens. Matter 32, 015502). In our tests it is 0.7 eV too wide in TiO₂, whose shell is empty, and in LiCoO₂, whose cobalt has no moment, it is 6.5 eV where HSE06 gives 4.2.", "Spin–orbit coupling is left out, though it is strong in the 5d shell of W, so any level or spin that involves that shell is less sure.", "The remaining notes are on the crystal's structure and ground state.", "In a wide-gap oxide of Ti, V, Nb, Ta, Mo or W, the gap in r²SCAN is typically 0 to 15% below the measured edge of absorption, by our tests."], "caution": "Some of these results are doubtful; see the notes after them.", "values": {"stable_charges": null, "transition_levels": null}, "structure": {"cell": {"a": 3.804, "b": 20.675, "c": 8.832}, "sites": [["Li", "4c", 0, 0.0139, 0.25], ["Nb", "4c", 0, 0.2596, 0.25], ["Nb", "8f", 0, 0.1274, 0.5562], ["O", "4c", 0, 0.788, 0.25], ["O", "4c", 0, 0.9208, 0.25], ["O", "8f", 0, 0.0645, 0.0746], ["O", "8f", 0, 0.2039, 0.0919], ["O", "8f", 0, 0.3469, 0.0909]], "relaxed_in": "r²SCAN", "starting_structure": "a guess, made by putting other elements into another crystal's structure, and relaxing or resizing it with learned potentials"}, "ground_state": {"method": "r²SCAN", "program": "our DFT code", "energy_above_hull_meV_per_atom": 36, "magnetic_order": "none"}, "notes_on_the_results": {"notes": ["Its levels in DD-RSH-CAM aren't settled, since at a charge of −1 a carrier has a wide orbital, which in so small a cell gains up to 0.5 eV too much by exchange with itself.", "Counting from the valence-band top, the study from r²SCAN's energies, in HSE06's gap of 4.1 eV, has (+1/0) at 3.49 eV. That puts (+1/0) 0.66 eV below HSE06's conduction-band bottom. That study's energy at a charge of 0 isn't plain r²SCAN's, whose self-interaction tends to spread a carrier. The trapped electron's energy is taken from its orbital, as calculated in the same structure without that carrier.", "These further numbers aren't settled. By DD-RSH-CAM's own states, at +1, 0 and −1, (+1/0) lies 1.28 eV below the conduction-band bottom, and (0/−1) lies 0.00 eV below the conduction-band bottom. The energy of so spread an electron depends on the cell. At its one k-point, the perfect crystal's lowest empty level lies 0.01 eV above the conduction-band bottom, and the electron gains up to 0.45 eV by exchange with itself.", "The remaining notes are on the crystal's structure and ground state.", "The crystal lies 36 meV per atom above another structure of this formula, a measured one (COD 9015591) in space group P2_1/c."]}, "run_times": {"this_property": ["Our DFT code, r²SCAN DFPT permittivity and Born charges with their ground state (24 atoms, 36 k-points, further k-points of its own for the field's response): 23 s on 16 vCPUs (AMD EPYC).", "Our DFT code, RPA@r²SCAN dielectric matrix at one q-point with its ground state (24 atoms, 3 k-points, 1,449 empty bands, 150 eV screening cutoff): 52 s on 16 vCPUs (AMD EPYC).", "Our DFT code, DD-RSH-CAM single point (24 atoms, 36 k-points): 2.4 min on 16 vCPUs (Intel Xeon).", "Our DFT code, DD-RSH-CAM's screened stand-in single point with band energies (24 atoms, 36 k-points, bands at 1 k-point): 1.9 min on 16 vCPUs (AMD EPYC).", "Our DFT code, r²SCAN single point (24 atoms, 36 k-points): 11 s on 4 vCPUs (AMD EPYC).", "Our DFT code, HSE06 single point with band energies (24 atoms, 36 k-points, bands at 1 k-point): 84 s on 16 vCPUs (AMD EPYC).", "Our DFT code, r²SCAN single point with band energies (24 atoms, 80 k-points, bands at 4 k-points): 22 s on 4 vCPUs (AMD EPYC).", "Our DFT code, r²SCAN DFPT Γ-point phonons, permittivity and Born charges with their ground state (24 atoms, 36 k-points, further k-points of its own for the field's response): 49 s on 16 vCPUs (AMD EPYC).", "pydefect, finite-size charge corrections, 19 runs: 2 to 4 s each on 4 vCPUs, summing to 46 s.", "Its runs, timed or not, include those on the perfect crystal, and the semilocal search for the defect's structures."]}}